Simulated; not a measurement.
{"formula": "Rb2Mg3I8", "space_group": "C2/m", "property": "relaxed structure and formation energy", "method": {"name": "r²SCAN+rVV10", "program": "our DFT code"}, "notes": ["A learned potential took the relaxation's first steps, and DFT finished it. No distortion of lower symmetry was looked for, except any that an order of spins or orbitals brings, so the crystal may be unstable against one.", "The values with spin–orbit coupling rest on a further run, with no atom moved. All the others leave it out. In our tests on six compounds, our DFT code and VASP differed by 0.01 eV per atom on average in the coupling's effect on the formation energy.", "The hull is built from a list of measured and predicted phases of these elements, in the same method. Most of those were relaxed by a learned potential and then loosely by DFT, which in a few left the potential's cell as it was.", "A label such as Mg1 counts that element's sites, in the structure's order.", "The formation energy is relative to bcc Rb, hcp Mg and solid I₂.", "Our list of phases has no other structure of this formula, so none was compared.", "The gap of a halide in r²SCAN+rVV10 is typically 25 to 35% too narrow, by our tests.", "With spin–orbit coupling a gap in r²SCAN+rVV10 is usually too narrow, so it needn't be nearer the real one than the gap without."], "structure": {"cell": {"a": 17.502, "b": 8.555, "c": 7.459, "beta": 106.91}, "sites": [["Rb", "4i", 0.257, 0, 0.8319], ["Mg", "2a", 0, 0, 0], ["Mg", "4h", 0, 0.2602, 0.5], ["I", "4i", 0.098, 0, 0.3969], ["I", "4i", 0.3944, 0, 0.56], ["I", "8j", 0.0947, 0.2404, 0.8923]], "relaxed_in": "r²SCAN+rVV10", "before_relaxation": {"source": "a calculated one from the Alexandria database", "space_group": "C2/m", "cell": {"a": 17.844, "b": 8.75, "c": 7.601, "beta": 107.04}, "sites": [["Rb", "4i", 0.2599, 0, 0.8316], ["Mg", "2a", 0, 0, 0], ["Mg", "4h", 0, 0.2595, 0.5], ["I", "4i", 0.0959, 0, 0.3965], ["I", "4i", 0.3966, 0, 0.556], ["I", "8j", 0.0941, 0.235, 0.8885]]}}, "values": {"formation_energy_eV_per_atom": -1.337, "energy_above_hull_meV_per_atom": 47, "cohesive_energy_eV_per_atom": 2.78, "band_gap_eV": 3.8, "gap_is_direct": false, "least_direct_gap_eV": 3.84, "density_g_per_cm3": 3.91, "volume_Å3_per_atom": 41.1, "magnetic_order": "none", "formation_energy_with_spin_orbit_eV_per_atom": -1.32, "band_gap_with_spin_orbit_eV": 3.52, "least_direct_gap_with_spin_orbit_eV": 3.52, "dimensions_of_bonding": 3, "is_polar": false, "nearest_neighbours_Å": {"Mg–I": 2.88, "Rb–I": 3.57}, "neighbours": {"Rb": "6 I at 3.57 to 3.64 Å [RbI₆ trigonal prism]", "Mg1": "6 I (4 at 2.90 and 2 at 2.96 Å) [MgI₆ octahedron, angles 86 to 94°]", "Mg2": "6 I (2 at 2.88, 2 at 2.92 and 2 at 3.04 Å) [MgI₆ octahedron, angles 84 to 95°]", "I1": "3 Mg (1 at 2.96 and 2 at 3.04 Å) and 1 Rb at 3.61 Å", "I2": "2 Mg at 2.88 Å (91° apart) and 1 Rb at 3.57 Å", "I3": "2 Mg at 2.90 and 2.92 Å (97° apart) and 2 Rb at 3.58 and 3.64 Å"}, "lowest_mixture_of_other_formulas": [{"formula": "RbMgI3", "space_group": "Pnma", "share_of_atoms": 0.769, "formation_energy_eV_per_atom": -1.433, "structure_is_from": "Alexandria"}, {"formula": "MgI2", "space_group": "P-3m1", "share_of_atoms": 0.231, "formation_energy_eV_per_atom": -1.223, "structure_is_from": "the Materials Project"}], "energy_above_that_mixture_meV_per_atom": 47}, "notes_on_the_results": {"notes": ["Through its 6 I, each Mg shares edges with 4 Mg. That count leaves out Rb.", "No moments survive from a start with parallel spins.", "The band gap is indirect, from the zone-boundary point k = (1, 0, −0.5) to Γ. The least direct gap lies at Γ. Here k is in the reciprocal axes of the conventional cell."], "on_the_method": {"known_error": "On compounds with a large volume per atom in our tests, it missed measured formation enthalpies by 0.06 eV per atom and volumes by 1.7% on average. Its competing phases and elements may have used any of our builds. Put on one zero, their energies agreed within 0.13 meV per atom in nine of ten, but about one magnetic run in fifty ended in another state."}}, "run_times": {"relaxation_and_ground_state": ["The learned potential PET-MAD, first guess at the structure, which DFT may not use (13 atoms): 19 s on 4 vCPUs (AMD EPYC).", "Our DFT code, r²SCAN+rVV10 single point (13 atoms, 24 k-points, spin-polarised): 13 s on 16 vCPUs (Intel Xeon).", "Our DFT code, r²SCAN+rVV10 single point (13 atoms, 15 k-points): 7 s on 4 vCPUs (Intel Xeon).", "Our DFT code, r²SCAN+rVV10 relaxation, 2 runs (13 atoms): 12 s (24 k-points, 6 steps) and 14 s (75 k-points, 2 steps) on 16 vCPUs (Intel Xeon).", "Our DFT code, r²SCAN+rVV10 single point with band energies, 2 runs (13 atoms, 24 k-points): 12 s (bands at 32 k-points) and 19 s (bands at 65 k-points) on 16 vCPUs (Intel Xeon).", "Our DFT code, r²SCAN+rVV10+SOC single point with band energies, 2 runs (13 atoms, 15 k-points): 21 s (bands at 11 k-points) and 22 s (with a search for the band edges over many further k-points) on 16 vCPUs (Intel Xeon).", "Together these used 32 vCPU-minutes."]}}